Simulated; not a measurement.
{"formula": "C26H26S2", "space_group": "P-1", "property": "electric field gradients and quadrupole couplings", "method": {"name": "r²SCAN+rVV10", "program": "dft", "known_error": "In our tests on 74 crystals, 83 quadrupole couplings of various elements lay typically 10% from the measured ones, and within 25% four times in five, though small ones can be far off."}, "notes": ["The gradients are for atoms at rest. Vzz is the tensor's principal value of largest size. A coupling is the size of eQVzz/h, for the isotope's tabulated quadrupole moment Q (Stone, IAEA, INDC(NDS)-0833, 2021). A site's number counts its element's sites in the structure's order.", "Our tests had no ²H. Where water or a CH₃, NH₃ or NH₄ group turns, a measured coupling is an average, and can be far smaller.", "The remaining notes are on the crystal's structure and ground state.", "In a crystal of molecules, the gap in r²SCAN+rVV10 was typically 35 to 45% narrower than by G₀W₀ in our tests."], "caution": "Some of these results are doubtful; see the notes after them.", "structure": {"cell": {"a": 4.468, "b": 9.313, "c": 12.125, "alpha": 88.94, "beta": 80.04, "gamma": 78.37}, "sites": [["C", "2i", 0.005, 0.4248, 0.3985], ["C", "2i", 0.0604, 0.0507, 0.7967], ["C", "2i", 0.0188, 0.3221, 0.0599], ["C", "2i", 0.1355, 0.8009, 0.8889], ["C", "2i", 0.0903, 0.0759, 0.155], ["C", "2i", 0.1573, 0.8395, 0.2593], ["C", "2i", 0.1935, 0.4398, 0.5754], ["C", "2i", 0.1953, 0.3666, 0.4738], ["C", "2i", 0.2157, 0.8738, 0.3638], ["C", "2i", 0.3147, 0.7063, 0.2065], ["C", "2i", 0.408, 0.3568, 0.6403], ["C", "2i", 0.4317, 0.7767, 0.4127], ["C", "2i", 0.4715, 0.3911, 0.7443], ["H", "2i", 0.0082, 0.367, 0.3213], ["H", "2i", 0.1492, 0.5882, 0.9673], ["H", "2i", 0.138, 0.1042, 0.8631], ["H", "2i", 0.0961, 0.9768, 0.4052], ["H", "2i", 0.1327, 0.3681, 0.1199], ["H", "2i", 0.2454, 0.8452, 0.9512], ["H", "2i", 0.2681, 0.0061, 0.7358], ["H", "2i", 0.1908, 0.1199, 0.2203], ["H", "2i", 0.1961, 0.2831, -0.0132], ["H", "2i", 0.324, 0.7575, 0.8199], ["H", "2i", 0.2864, 0.0339, 0.0882], ["H", "2i", 0.2646, 0.6791, 0.1259], ["H", "2i", 0.3533, 0.4938, 0.7862], ["S", "2i", 0.4587, 0.1987, 0.4586]], "relaxed_in": "r²SCAN+rVV10", "starting_structure": "a measured one from the Crystallography Open Database"}, "values": {"sites": {"C1": {"Vzz_1e21_V_per_m2": 1.91, "asymmetry": 0.07}, "C2": {"Vzz_1e21_V_per_m2": -0.7, "asymmetry": 0.47}, "C3": {"Vzz_1e21_V_per_m2": 0.35, "asymmetry": 0.51}, "C4": {"Vzz_1e21_V_per_m2": -0.35, "asymmetry": 0.83}, "C5": {"Vzz_1e21_V_per_m2": -0.35, "asymmetry": 0.97}, "C6": {"Vzz_1e21_V_per_m2": 2.84, "asymmetry": 0.21}, "C7": {"Vzz_1e21_V_per_m2": 1.97, "asymmetry": 0.28}, "C8": {"Vzz_1e21_V_per_m2": -2.43, "asymmetry": 0.12}, "C9": {"Vzz_1e21_V_per_m2": 2.09, "asymmetry": 0.23}, "C10": {"Vzz_1e21_V_per_m2": 2.39, "asymmetry": 0.24}, "C11": {"Vzz_1e21_V_per_m2": 1.95, "asymmetry": 0.39}, "C12": {"Vzz_1e21_V_per_m2": -2.66, "asymmetry": 0.01}, "C13": {"Vzz_1e21_V_per_m2": 2.59, "asymmetry": 0.22}, "H1": {"Vzz_1e21_V_per_m2": 2.92, "asymmetry": 0.08, "isotope": "2H", "quadrupole_coupling_size_MHz": 0.202, "highest_NQR_line_MHz": 0.155}, "H2": {"Vzz_1e21_V_per_m2": 2.81, "asymmetry": 0.01, "isotope": "2H", "quadrupole_coupling_size_MHz": 0.194, "highest_NQR_line_MHz": 0.146}, "H3": {"Vzz_1e21_V_per_m2": 2.75, "asymmetry": 0.03, "isotope": "2H", "quadrupole_coupling_size_MHz": 0.19, "highest_NQR_line_MHz": 0.144}, "H4": {"Vzz_1e21_V_per_m2": 2.88, "asymmetry": 0.08, "isotope": "2H", "quadrupole_coupling_size_MHz": 0.199, "highest_NQR_line_MHz": 0.153}, "H5": {"Vzz_1e21_V_per_m2": 2.77, "asymmetry": 0.03, "isotope": "2H", "quadrupole_coupling_size_MHz": 0.192, "highest_NQR_line_MHz": 0.145}, "H6": {"Vzz_1e21_V_per_m2": 2.73, "asymmetry": 0.02, "isotope": "2H", "quadrupole_coupling_size_MHz": 0.189, "highest_NQR_line_MHz": 0.142}, "H7": {"Vzz_1e21_V_per_m2": 2.72, "asymmetry": 0.02, "isotope": "2H", "quadrupole_coupling_size_MHz": 0.188, "highest_NQR_line_MHz": 0.142}, "H8": {"Vzz_1e21_V_per_m2": 2.71, "asymmetry": 0.03, "isotope": "2H", "quadrupole_coupling_size_MHz": 0.187, "highest_NQR_line_MHz": 0.142}, "H9": {"Vzz_1e21_V_per_m2": 2.76, "asymmetry": 0.02, "isotope": "2H", "quadrupole_coupling_size_MHz": 0.191, "highest_NQR_line_MHz": 0.144}, "H10": {"Vzz_1e21_V_per_m2": 2.71, "asymmetry": 0.02, "isotope": "2H", "quadrupole_coupling_size_MHz": 0.187, "highest_NQR_line_MHz": 0.141}, "H11": {"Vzz_1e21_V_per_m2": 2.72, "asymmetry": 0.02, "isotope": "2H", "quadrupole_coupling_size_MHz": 0.188, "highest_NQR_line_MHz": 0.142}, "H12": {"Vzz_1e21_V_per_m2": 2.91, "asymmetry": 0.08, "isotope": "2H", "quadrupole_coupling_size_MHz": 0.201, "highest_NQR_line_MHz": 0.154}, "H13": {"Vzz_1e21_V_per_m2": 2.92, "asymmetry": 0.07, "isotope": "2H", "quadrupole_coupling_size_MHz": 0.202, "highest_NQR_line_MHz": 0.155}, "S": {"Vzz_1e21_V_per_m2": -18.5, "asymmetry": 0.99, "isotope": "33S", "quadrupole_coupling_size_MHz": 31.1, "highest_NQR_line_MHz": 17.9}}}, "ground_state": {"method": "r²SCAN+rVV10", "program": "dft", "energy_above_hull_meV_per_atom": 93, "magnetic_order": "none"}, "notes_on_the_results": {"notes": ["By Löwdin's projections, S's p orbital along the axis of Vzz holds 1.73 electrons, and the two across it 1.17 each on average. These counts move charge from anions to cations, so they compare only between sites with like neighbours, and to about 0.03 electron. In our tests such counts followed large changes of a gradient, but not always those of about 10%.", "Where the asymmetry is near 1, Vzz's sign and axis say little."]}, "run_times": {"this_property": ["r²SCAN+rVV10 single point with electric field gradients (54 atoms, 84 k-points): 22 s on 16 vCPUs (Intel Xeon).", "r²SCAN+rVV10 single point (54 atoms, 84 k-points): 34 s on 16 vCPUs (Intel Xeon).", "Together these used 15 vCPU-minutes."]}}